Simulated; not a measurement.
{"formula": "CaYbNi4Ge2", "space_group": "P-6m2", "property": "orbital make-up of the electronic states", "method": {"name": "r²SCAN, with Löwdin's projections of the states", "program": "our DFT code", "known_error": "In our tests on 61 crystals, our DFT code and VASP agreed within 0.05 eV on a centre and 1 point on a share nine times in ten, but another choice of orbitals often changes a share by 10 to 60% of itself, and typically moves a centre by 0.1 eV, or by 0.3 for an early metal's d and 0.7 for a metal's p."}, "notes": ["Our DFT code projects the states on free atoms' orbitals, made orthogonal by Löwdin's method, and our own script averages over energy, so counts and shares are approximate.", "A shell's centre is the mean energy of the middle 80% of its filled states, over all its element's atoms, and its marks are the means around their 10% and 90% points. Its count includes its share of the bonds, so a formally empty shell has one too.", "Energies are from the Fermi level, and states are counted down to −12 eV, or −17 for Yb 5d, Ge 4s and Ge 4p. A shell may have gaps between its marks, so its centre is a mean and needn't be a level. Weight in a distant band can pull a mark far out, and the centre too.", "Densities of states are of both spins, and are converged to about 5%, except beside narrow peaks and in dips. Those at the Fermi level are averaged over about 0.1 eV, so beside a steep edge they take in its tail.", "The rest of the states lies in shells that aren't named, such as most elements' outer s, or in no orbital, as between the atoms. Most metals' empty p shells aren't projected on, so their neighbours' counts and shares take in part of that weight.", "The empty d shell of Ca is projected on for the shares, and not for the counts.", "The d shells of Ca and Yb are wide enough to take in part of the neighbours' states, so their weight in the filled states and at the Fermi level can be too high.", "These states are calculated without spin–orbit coupling, which would split Yb 4f.", "The remaining notes are on the crystal's structure and ground state.", "r²SCAN binds trivalent Yb too weakly, by about 0.6 eV for each Yb atom beyond its usual error, and divalent YbCl₂ by 0.4, in our tests against measurement. It also puts Yb's filled 4f levels too high, which narrows the gap of a compound of divalent Yb or closes it."], "caution": "The crystal's structure or ground state is in some doubt; see the notes after the results.", "structure": {"cell": {"a": 4.044, "c": 9.582}, "sites": [["Ca", "1a", 0, 0, 0], ["Yb", "1d", "1/3", "2/3", 0.5], ["Ni", "2g", 0, 0, 0.2983], ["Ni", "2h", "1/3", "2/3", 0.2126], ["Ge", "2i", "2/3", "1/3", 0.2546]], "relaxed_in": "r²SCAN", "starting_structure": "a calculated one from the Open Quantum Materials Database"}, "values": {"filled_shells": {"Yb 5d": {"electrons_per_atom": 1.8, "centre_eV": -3.61, "lower_mark_eV": -9.7, "upper_mark_eV": -0.6}, "Yb 4f": {"electrons_per_atom": 13.7, "centre_eV": -0.26, "lower_mark_eV": -0.4, "upper_mark_eV": -0.2}, "Ni 3d": {"electrons_per_atom": 8.9, "centre_eV": -1.94, "lower_mark_eV": -3.5, "upper_mark_eV": -0.9}, "Ge 4s": {"electrons_per_atom": 1.4, "centre_eV": -9.57, "lower_mark_eV": -10.6, "upper_mark_eV": -5.6}, "Ge 4p": {"electrons_per_atom": 3.4, "centre_eV": -3.64, "lower_mark_eV": -5.7, "upper_mark_eV": -0.8}}, "states_at_the_fermi_level_per_eV_per_atom": 0.76, "mean_states_per_eV_per_atom_in_ranges_from_the_fermi_level": {"−1.5 to 0 eV": 2.49, "−0.3 to 0 eV": 5.08, "0 to 0.3 eV": 0.58, "0 to 1.5 eV": 0.52}, "shares_at_the_fermi_level_percent": {"Yb 4f": 34, "Ni 3d": 33, "Ge 4p": 14, "Yb 5d": 5, "Ca 3d": 4, "Ge 4s": 1, "the rest": 10}, "states_at_the_fermi_level_per_eV_per_atom_of_its_element": {"Ca 3d": 0.23, "Yb 5d": 0.31, "Yb 4f": 2.06, "Ni 3d": 0.5, "Ge 4s": 0.023, "Ge 4p": 0.41}}, "ground_state": {"method": "r²SCAN", "program": "our DFT code", "energy_above_hull_meV_per_atom": 32, "magnetic_order": "none", "kind_of_order_is_decided_in_this_method": false}, "notes_on_the_results": {"notes": ["Within 1.5 eV of the Fermi level the density of states, per eV and atom and averaged over about 0.1 eV, is highest (8.39) at −0.25 eV. It stays above half of that from −0.38 to −0.18 eV. Within 1.5 eV of the Fermi level it is lowest (0.37) at the upper end of that range.", "The remaining notes are on the crystal's structure and ground state.", "The magnetic order is undecided, since the lowest states are too close to rank with confidence.", "Spin–orbit coupling takes the ground state's density of states at the Fermi level from 0.76 to 1.40 per eV per atom. So large a change may come from a sharp peak, and is then unreliable."]}, "run_times": {"this_property": ["Our DFT code, r²SCAN single point with density of states, 2 runs (8 atoms, 400 k-points, 2,527-point k-mesh for the density of states): 52 to 53 s each on 4 vCPUs (AMD EPYC).", "Of these, the runs added for the analysis of the shells (methods run: r²SCAN) used 3.5 vCPU-minutes.", "Of these, the runs added for the analysis of the Fermi level (methods run: r²SCAN) used 3.5 vCPU-minutes.", "A calculation may also rest on runs that weren't added for it."]}}